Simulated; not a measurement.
{"formula": "La5Ge4", "space_group": "Pnma", "property": "magnetic moments under pressure", "method": {"name": "r²SCAN, from cells of slightly less and more volume with the shape and atoms relaxed, at 0 K", "program": "our DFT code", "known_error": "In our tests of r²SCAN on three strongly magnetic metals, the net moment's fall with pressure was within 12% of the measured one in two of them, but three times too small in YFe₂, and in 29 crystals whose d ln m/d ln V was 1 or more, another meta-GGA found no magnetic order in half, and typically differed by a factor of two in the rest."}, "notes": ["The remaining notes are on the crystal's structure and ground state.", "r²SCAN can give a metal moments that are too large, or that the real one lacks, and can choose the wrong order."], "caution": "The crystal's structure or ground state is in some doubt; see the notes after the results.", "structure": {"cell": {"a": 8.146, "b": 15.552, "c": 8.233}, "sites": [["La", "4c", 0.2247, 0.25, 0.0023], ["La", "8d", 0.0385, 0.1043, 0.6767], ["La", "8d", 0.1075, 0.612, 0.839], ["Ge", "4c", 0.1025, 0.25, 0.3925], ["Ge", "4c", 0.3325, 0.25, 0.6263], ["Ge", "8d", 0.2316, 0.0468, 0.0247]], "relaxed_in": "r²SCAN", "starting_structure": "a measured one from the Crystallography Open Database"}, "values": {"log_moment_slope_with_log_volume": 0.51, "hydrostatic_bulk_modulus_GPa": 56.3}, "ground_state": {"method": "r²SCAN", "program": "our DFT code", "energy_above_hull_meV_per_atom": 13, "magnetic_order": "ferromagnetic", "kind_of_order_is_decided_in_this_method": false}, "notes_on_the_results": {"notes": ["With 2% less and more volume (steps of 0.02 in ln V), and the shape and atoms relaxed, in the same magnetic order, the pressure changes by +1.17 and −1.08 GPa, which is a bulk modulus of 56.3 GPa. Each 1% of volume changes a by 0.33%, b by 0.36% and c by 0.31%.", "The integral of the spin density's size, which is 0.12 μB per atom, changes by −0.87% when squeezed and by +1.16% when stretched, so d ln m/d ln V is 0.51. The net moment changes by −0.006 and +0.007 μB per formula unit.", "The remaining notes are on the crystal's structure and ground state.", "An estimate puts this formula's other structure higher. It rests on a stored DFT result in VASP's r²SCAN, shifted by a fit to the scale of our DFT code's r²SCAN. Only the shift depends on a structure that a learned potential relaxed.", "The magnetic order is undecided, since a rougher run with opposed spins, which are slight within the atomic spheres, ended near or below parallel spins and wasn't followed up."]}, "run_times": {"this_property": ["Our DFT code, r²SCAN relaxation in a fixed cell, 6 runs (36 atoms, 100 k-points, spin-polarised): from 6.8 min (3 steps) to 17 min (6 steps) on 16 vCPUs (Intel Xeon), summing to 67 min."]}}